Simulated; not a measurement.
{"material": "amorphous SiO₂/largely crystalline HfO₂ with an oxide layer of 75% Ac and 25% Eu", "family": "dipole layers between amorphous silica and largely crystalline hafnia", "design": {"dopant": "Eu", "codopant": "Ac", "share": 75}, "added_cations_1e14_per_cm2": {"Ac": 5.44, "Eu": 1.81}, "method": "Learned potentials made this structure. NEP89 quenched the two films, and PET-MAD relaxed them, and then, with every mass set to 25 u, melted the middle of the stack at 5000 K, held it at 3200 K for 4.5 ps, cooled it to 1400 K in 9 ps and then to 100 K, and relaxed it. r²SCAN in VASP at 420 eV (PAW, Γ point, dipole correction) then relaxed it for up to 12 steps, towards 0.12 eV/Å. Atoms tagged 0 stayed where the potentials put them, and those tagged 2 moved as one body. A threshold shift is the vacuum step of a blank, which is the same stack with a layer of HfO₂, less this stack's. The learned potential is poor for open 4f shells, so it melted Y in place of Eu, and only the DFT relaxation tells the two apart. There Eu is trivalent, with its 4f electrons held in the core, so their levels are left out of the gap. Our DFT code has no PAW file of Eu, Gd or Yb with 4f in the core, so VASP calculated these cells. The undoped ones are our DFT code's.", "check_against_measurements": "This method missed its check: for six elements, differences between mean shifts were 0.32 V off, where 0.25 was allowed and predicting no change gives 0.44. That supports a large change's direction, and not its size. The other quantities are unchecked. No measured shift was compared for Ac. No measured shift was compared for Eu.", "limits": "There is no silicon channel, gate metal or fixed charge, and the layer was put at the interface by hand. The potentials have no explicit long-range electrostatics. PET-MAD's energies favour large dipoles more than r²SCAN's do, so it probably exaggerates differences between layers. The slab's free faces can set its gap. The melt's height is fixed by an assumed volume for each oxide, which the added thickness mostly repeats.", "note": "This is one small glass. Its step scatters from glass to glass by 0.6 to 1.2 V, depending on the layer, so only the mean of many is a prediction. A state's shares are of its weight inside VASP's PAW spheres, and another division would give other shares.", "zero_of_the_shifts": "The blank only adds HfO₂ to HfO₂, which should shift nothing, yet its vacuum step lies 0.26 ± 0.05 V from that of the stack with no layer, for an unknown cause. So the zero of these shifts is unsure by about that much, and those from the blank were mostly more negative than the measured ones.", "threshold_shift_of_all_cells_V": {"mean": -0.591, "standard_error": 0.068, "cells": 127, "mean_from_the_stack_with_no_layer": -0.326}, "r2SCAN": {"vacuum_step_hafnia_less_silica_eV": -1.04, "slab_gap_eV": 4.199, "highest_filled_state_shares": {"Si": 0.0, "O": 0.9, "Hf": 0.06, "Ac": 0.02, "Eu": 0.01}, "lowest_empty_state_shares": {"Si": 0.0, "O": 0.14, "Hf": 0.85, "Ac": 0.0, "Eu": 0.01}, "threshold_shift_V": -0.227, "largest_force_left_eV_per_angstrom": 0.362, "dopants": {"Ac": {"effective_coordination_number": 5.63, "oxygen_bond_angstrom": 2.53, "share_of_its_oxygens_on_Si": 0.5, "share_of_its_oxygens_on_Hf": 0.43}, "Eu": {"effective_coordination_number": 5.67, "oxygen_bond_angstrom": 2.293, "share_of_its_oxygens_on_Si": 0.17, "share_of_its_oxygens_on_Hf": 0.67}}, "Si_O_Si_bridges": 43, "oxygens_on_one_Si": 10, "O_O_bonds": 0}, "structure_from_the_learned_potentials": {"cell_angstrom": [10.5, 10.5, 30.0], "elements": "Si O Si O O O O O O Si O O Si O O O Si O O O Si O O O Si O O O O O Si O Si Si Si Si Si Si O O O O O Si Si O O O Si O O Si O Si Si O O Si O Si O O O O Si O O O O O Si O O O O Hf O O O O Hf O O Hf O Hf Hf O O O O O Hf O Hf O Hf O Hf Hf Hf O Hf O Hf O Hf O Hf O O Hf O O Hf O Hf O O O O O O Hf Hf Hf Hf O O O O Hf O O O O O O O O O Hf O O O Ac O O O O O Eu O O Ac O Eu Ac O O Ac Ac O Ac", "tags": "11010110011110111000000011111010111100011100100100101001100110111001000112222112122212121111211211121212221122211211221112111221122222221111221211111111111111111111", "positions_angstrom": [[7.722, 2.799, 12.261], [5.483, 0.613, 11.209], [9.562, 9.841, 6.623], [9.06, 8.218, 12.337], [8.583, 8.67, 6.015], [2.937, 5.036, 14.429], [10.252, 0.245, 14.125], [3.155, 3.699, 8.178], [9.185, 4.072, 5.918], [2.722, 5.541, 12.916], [3.688, 0.861, 9.37], [9.169, 2.391, 12.871], [6.51, 8.402, 9.621], [2.905, 9.26, 7.911], [2.84, 9.068, 10.456], [5.391, 2.978, 9.925], [3.661, 9.724, 9.268], [1.441, 1.63, 7.614], [7.373, 2.01, 6.098], [2.531, 6.176, 7.628], [7.741, 3.559, 6.549], [5.068, 5.57, 7.908], [2.299, 7.861, 5.687], [6.284, 1.317, 8.369], [10.172, 1.103, 12.751], [3.504, 2.351, 11.555], [7.572, 9.302, 10.459], [1.8, 6.837, 12.689], [7.069, 9.706, 13.063], [8.574, 0.166, 7.64], [7.765, 8.246, 13.342], [7.752, 3.458, 8.205], [4.244, 9.119, 13.938], [6.852, 2.595, 9.28], [4.516, 1.705, 10.462], [6.006, 0.365, 12.714], [7.122, 0.737, 7.113], [2.515, 6.272, 6.01], [0.587, 4.054, 7.633], [1.994, 4.329, 12.099], [4.699, 0.202, 13.673], [3.307, 5.699, 9.95], [2.121, 0.061, 5.71], [1.067, 1.28, 6.045], [5.359, 7.04, 12.094], [4.037, 5.784, 5.533], [10.129, 0.573, 5.71], [10.102, 8.533, 9.964], [3.575, 5.255, 8.462], [0.416, 9.106, 7.135], [7.089, 4.171, 12.742], [7.108, 8.424, 6.714], [4.379, 5.752, 12.474], [5.492, 5.781, 6.347], [1.964, 9.177, 6.585], [5.193, 9.193, 9.162], [2.794, 9.018, 14.553], [1.657, 3.068, 8.35], [7.347, 8.009, 8.273], [1.947, 2.842, 11.464], [5.97, 7.186, 10.599], [6.373, 9.893, 6.554], [4.485, 8.338, 12.522], [1.377, 2.938, 9.947], [9.119, 9.214, 10.975], [0.985, 2.749, 5.336], [1.237, 5.369, 5.462], [7.758, 2.468, 10.643], [6.233, 7.219, 6.081], [6.572, 4.59, 6.021], [0.334, 4.105, 6.033], [6.668, 7.04, 13.101], [9.095, 4.044, 19.301], [2.363, 8.207, 22.844], [0.6, 3.274, 24.659], [4.112, 7.094, 23.131], [5.857, 5.687, 22.645], [5.395, 8.673, 14.97], [9.275, 1.402, 18.983], [7.616, 0.467, 24.596], [5.843, 0.305, 20.582], [4.108, 3.278, 24.657], [0.606, 0.465, 24.602], [4.106, 1.843, 23.132], [9.451, 6.958, 18.921], [0.612, 7.091, 23.137], [9.574, 5.66, 20.478], [7.604, 3.277, 24.655], [0.832, 4.382, 20.362], [5.956, 6.944, 19.016], [0.516, 1.582, 20.937], [0.656, 6.815, 21.035], [9.354, 4.426, 24.232], [3.068, 10.012, 18.501], [5.761, 5.649, 20.552], [2.35, 0.43, 22.647], [9.453, 0.076, 20.487], [3.577, 1.566, 16.276], [0.279, 2.77, 19.231], [2.354, 4.426, 24.232], [2.445, 0.274, 20.51], [5.856, 2.958, 22.837], [0.557, 8.235, 18.372], [4.104, 5.718, 24.598], [0.602, 1.84, 23.13], [4.118, 8.526, 24.659], [7.656, 8.222, 19.138], [0.514, 2.156, 17.262], [5.857, 4.428, 24.226], [7.611, 8.526, 24.657], [5.862, 8.21, 22.836], [4.201, 8.258, 19.203], [0.861, 7.191, 16.633], [9.355, 5.686, 22.651], [2.384, 5.68, 20.473], [0.823, 9.603, 20.165], [9.365, 9.679, 24.228], [9.365, 8.208, 22.844], [4.093, 1.658, 21.039], [4.054, 9.598, 20.83], [2.315, 7.248, 19.012], [0.616, 8.523, 24.664], [7.669, 6.519, 20.901], [4.12, 3.094, 19.509], [2.078, 0.887, 17.271], [7.607, 1.842, 23.126], [5.865, 9.676, 24.227], [7.704, 9.492, 20.728], [0.825, 9.784, 16.886], [5.859, 0.434, 22.645], [7.603, 5.719, 24.604], [7.612, 7.093, 23.131], [4.108, 0.467, 24.6], [2.353, 2.954, 22.847], [9.36, 0.433, 22.64], [2.348, 5.682, 22.649], [5.484, 5.254, 15.835], [2.325, 1.905, 19.107], [4.143, 6.924, 20.891], [5.868, 9.493, 19.036], [0.606, 5.715, 24.609], [2.363, 9.676, 24.232], [7.476, 1.603, 20.909], [9.354, 2.961, 22.839], [5.449, 1.561, 18.943], [5.203, 3.776, 14.167], [1.094, 1.782, 12.325], [2.991, 4.601, 18.665], [9.333, 9.422, 18.703], [6.695, 1.77, 13.133], [9.642, 0.147, 11.541], [6.443, 7.201, 16.04], [7.407, 8.758, 17.188], [4.028, 4.41, 20.99], [3.052, 6.007, 16.71], [8.373, 8.026, 14.805], [7.422, 2.63, 18.811], [1.528, 7.255, 10.174], [4.412, 7.867, 17.207], [7.232, 1.62, 16.8], [9.11, 0.295, 16.509], [5.361, 0.033, 16.816], [5.915, 4.143, 19.262], [0.588, 8.317, 14.479]]}, "structure_after_r2SCAN": {"cell_angstrom": [10.5, 10.5, 30.0], "elements": "Si O Si O O O O O O Si O O Si O O O Si O O O Si O O O Si O O O O O Si O Si Si Si Si Si Si O O O O O Si Si O O O Si O O Si O Si Si O O Si O Si O O O O Si O O O O O Si O O O O Hf O O O O Hf O O Hf O Hf Hf O O O O O Hf O Hf O Hf O Hf Hf Hf O Hf O Hf O Hf O Hf O O Hf O O Hf O Hf O O O O O O Hf Hf Hf Hf O O O O Hf O O O O O O O O O Hf O O O Ac O O O O O Eu O O Ac O Eu Ac O O Ac Ac O Ac", "tags": "11010110011110111000000011111010111100011100100100101001100110111001000112222112122212121111211211121212221122211211221112111221122222221111221211111111111111111111", "positions_angstrom": [[7.633, 2.864, 12.312], [5.42, 0.667, 11.211], [9.562, 9.841, 6.623], [9.022, 8.347, 12.324], [8.583, 8.67, 6.015], [2.97, 5.444, 14.462], [10.289, 0.27, 14.0], [3.155, 3.699, 8.178], [9.185, 4.072, 5.918], [2.713, 5.678, 12.876], [3.683, 0.922, 9.305], [9.072, 2.378, 12.909], [6.465, 8.437, 9.582], [2.905, 9.26, 7.911], [2.811, 9.171, 10.456], [5.362, 3.013, 9.866], [3.646, 9.787, 9.262], [1.441, 1.63, 7.614], [7.373, 2.01, 6.098], [2.531, 6.176, 7.628], [7.741, 3.559, 6.549], [5.068, 5.57, 7.908], [2.299, 7.861, 5.687], [6.284, 1.317, 8.369], [10.118, 1.154, 12.644], [3.458, 2.398, 11.505], [7.491, 9.342, 10.45], [1.742, 6.915, 12.513], [7.067, 9.818, 13.055], [8.574, 0.166, 7.64], [7.696, 8.307, 13.327], [7.752, 3.458, 8.205], [4.311, 9.059, 13.929], [6.838, 2.609, 9.287], [4.476, 1.758, 10.434], [5.933, 0.431, 12.722], [7.122, 0.737, 7.113], [2.515, 6.272, 6.01], [0.587, 4.054, 7.633], [1.988, 4.35, 12.233], [4.658, 0.173, 13.716], [3.26, 5.697, 9.942], [2.121, 0.061, 5.71], [1.067, 1.28, 6.045], [5.342, 7.077, 11.988], [4.037, 5.784, 5.533], [10.129, 0.573, 5.71], [10.004, 8.583, 9.893], [3.575, 5.255, 8.462], [0.416, 9.106, 7.135], [7.125, 4.269, 12.812], [7.108, 8.424, 6.714], [4.363, 5.817, 12.397], [5.492, 5.781, 6.347], [1.964, 9.177, 6.585], [5.171, 9.25, 9.102], [2.889, 8.782, 14.585], [1.657, 3.068, 8.35], [7.347, 8.009, 8.273], [1.928, 2.932, 11.466], [5.892, 7.185, 10.466], [6.373, 9.893, 6.554], [4.518, 8.4, 12.443], [1.356, 3.032, 9.943], [9.05, 9.275, 10.928], [0.985, 2.749, 5.336], [1.237, 5.369, 5.462], [7.69, 2.523, 10.685], [6.233, 7.219, 6.081], [6.572, 4.59, 6.021], [0.334, 4.105, 6.033], [6.697, 7.086, 12.902], [9.479, 4.931, 19.117], [2.719, 9.069, 22.694], [0.956, 4.136, 24.509], [4.468, 7.956, 22.98], [6.214, 6.549, 22.495], [5.538, 8.598, 14.857], [9.704, 2.278, 18.796], [7.972, 1.329, 24.446], [6.193, 1.17, 20.426], [4.464, 4.14, 24.507], [0.963, 1.327, 24.452], [4.462, 2.705, 22.982], [9.739, 7.826, 18.855], [0.968, 7.953, 22.987], [9.915, 6.514, 20.346], [7.96, 4.138, 24.505], [1.157, 5.259, 20.272], [6.377, 7.736, 18.829], [0.864, 2.478, 20.809], [0.993, 7.679, 20.898], [9.711, 5.288, 24.082], [3.472, 10.896, 18.431], [6.116, 6.511, 20.411], [2.707, 1.292, 22.497], [9.793, 0.992, 20.341], [3.969, 2.27, 16.039], [0.662, 3.67, 19.078], [2.71, 5.288, 24.082], [2.802, 1.146, 20.38], [6.212, 3.82, 22.687], [0.863, 9.091, 18.309], [4.461, 6.579, 24.448], [0.958, 2.702, 22.98], [4.474, 9.388, 24.509], [8.007, 9.107, 19.022], [1.01, 3.145, 17.126], [6.213, 5.289, 24.076], [7.968, 9.388, 24.507], [6.219, 9.072, 22.685], [4.496, 9.137, 19.117], [0.937, 7.999, 16.631], [9.711, 6.548, 22.501], [2.723, 6.525, 20.328], [1.164, 10.512, 20.072], [9.721, 10.541, 24.078], [9.722, 9.07, 22.693], [4.457, 2.541, 20.914], [4.414, 10.482, 20.743], [2.634, 8.108, 18.901], [0.973, 9.385, 24.514], [8.001, 7.391, 20.808], [4.482, 3.964, 19.394], [2.48, 1.766, 17.177], [7.964, 2.704, 22.976], [6.221, 10.538, 24.077], [8.044, 10.384, 20.6], [1.229, 10.696, 16.976], [6.216, 1.296, 22.495], [7.959, 6.581, 24.454], [7.968, 7.955, 22.981], [4.465, 1.329, 24.45], [2.709, 3.816, 22.697], [9.717, 1.295, 22.49], [2.704, 6.544, 22.499], [5.535, 5.72, 16.066], [2.701, 2.765, 19.005], [4.509, 7.786, 20.747], [6.208, 10.301, 18.93], [0.962, 6.577, 24.459], [2.72, 10.538, 24.082], [7.862, 2.451, 20.745], [9.71, 3.823, 22.688], [5.776, 2.395, 18.799], [5.261, 4.147, 14.408], [1.024, 1.865, 12.262], [3.271, 5.43, 18.588], [9.653, 10.283, 18.613], [6.549, 1.869, 13.154], [9.575, 0.239, 11.42], [6.692, 7.591, 16.364], [7.77, 9.57, 17.031], [4.384, 5.288, 20.862], [3.232, 6.846, 16.526], [8.371, 7.98, 14.75], [7.776, 3.464, 18.545], [1.489, 7.346, 10.028], [4.708, 8.724, 17.18], [7.541, 2.319, 16.591], [9.498, 1.015, 16.374], [5.72, 0.606, 16.597], [6.282, 4.979, 19.184], [0.511, 8.384, 14.257]]}, "run_times": ["melt and quench of 2 cells with the learned potential PET-MAD, 64 runs (164 atoms): 3,180 to 7,196 s each on 4 vCPUs (AMD EPYC).", "r²SCAN relaxation in VASP, 128 runs (164 atoms): 1,221 to 12,076 s each on 16 vCPUs (AMD EPYC, Intel Xeon).", "HSE06 single point in VASP, 4 runs (164 atoms): 1,514 to 2,201 s each on 16 vCPUs (AMD EPYC)."]}